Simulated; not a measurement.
{"formula": "MnInAlS4", "space_group": "I-4", "property": "electronic permittivity and Born charges", "method": {"name": "HSE06 perturbation theory, with the ions held, on the structure from r²SCAN, in its magnetic order and averaged over that order's domains", "program": "dft", "known_error": "In our tests of HSE06 on 15 magnetic insulators, beside four in which it gave no value or didn't finish, the electronic permittivity was typically 6% from the measured one, and no crystal's mean error was much over 10%, except in two compounds of Eu, whose values were 20 and 51% too high."}, "notes": ["The indices and the reflectance, at normal incidence, hold well below the gap and above the vibrations, and the polarisability is by Clausius and Mossotti's relation. A single permittivity is a mean over directions, and the single index and the reflectance follow from the mean electronic permittivity. The principal indices are listed lowest first, and the birefringence is their spread.", "Tensors have x along a and y in the plane of a and b, and a Born tensor is that of the atom at its site's listed position, with a row for each direction of the field.", "The structure's stability wasn't tested in HSE06.", "The remaining notes are on the crystal's structure and ground state.", "r²SCAN can choose the wrong magnetic order, or give one to a crystal that really has none."], "caution": "The crystal's structure or ground state is in some doubt; see the notes after the results.", "values": {"electronic_permittivity": 4.88, "refractive_index": 2.21, "principal_refractive_indices": [2.201, 2.201, 2.223], "birefringence": 0.021, "reflectance_below_the_gap": 0.142, "electronic_polarisability_Å3_per_formula_unit": 21.9, "electronic_permittivity_tensor": [[4.85, 0, 0], [0, 4.85, 0], [0, 0, 4.94]], "born_charges_e": [{"site": "Mn", "mean": 1.9, "tensor": [[2.05, -0.35, 0], [0.35, 2.05, 0], [0, 0, 1.6]]}, {"site": "In", "mean": 2.83, "tensor": [[2.55, -0.07, 0], [0.07, 2.55, 0], [0, 0, 3.39]]}, {"site": "Al", "mean": 2.56, "tensor": [[2.61, 0.65, 0], [-0.65, 2.61, 0], [0, 0, 2.44]]}, {"site": "S", "mean": -1.82, "tensor": [[-1.89, -0.46, -0.55], [-0.34, -1.71, 0.32], [-0.4, 0.14, -1.86]]}]}, "structure": {"cell": {"a": 5.441, "c": 10.973}, "sites": [["Mn", "2a", 0, 0, 0], ["In", "2c", 0, 0.5, 0.25], ["Al", "2b", 0, 0, 0.5], ["S", "8g", 0.223, 0.2518, 0.6218]], "relaxed_in": "r²SCAN", "starting_structure": "a calculated one, made by putting other elements into a structure from the Materials Project or the Crystallography Open Database and relaxing it with the learned potential PET-OMat"}, "ground_state": {"method": "r²SCAN", "program": "dft", "energy_above_hull_meV_per_atom": 24, "magnetic_order": "antiferromagnetic"}, "notes_on_the_results": {"notes": ["The remaining notes are on the crystal's structure and ground state.", "Without a U, the gap in r²SCAN of a compound with moments on an open d shell can be several times too narrow."]}, "run_times": {"this_property": ["HSE06 single point (14 atoms, 18 k-points, spin-polarised): 27 s on 16 vCPUs (AMD EPYC).", "HSE06 DFPT permittivity and Born charges with their ground state (14 atoms, 18 k-points, further k-points of its own for the field's response, spin-polarised): 4.1 min on 32 vCPUs (Intel Xeon).", "Together these used 2.3 vCPU-hours."]}}